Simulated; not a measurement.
{"formula": "Y3Mg", "space_group": "P4/mmm", "property": "relaxed structure and formation energy", "method": {"name": "r²SCAN", "program": "dft", "known_error": "On alloys and other crystals with few anions or none in our tests, it missed measured formation enthalpies by 0.05 eV per atom and volumes by 1.5% on average. Its competing phases and elements may have used any of our builds. Put on one zero, their energies agreed within 0.13 meV per atom in nine of ten, but about one magnetic run in fifty ended in another state."}, "notes": ["A learned potential took the relaxation's first steps, and DFT finished it. No distortion of lower symmetry was looked for, except any that an order of spins or orbitals brings, so the crystal may be unstable against one.", "The hull is built from a list of measured and predicted phases of these elements, in the same method. Most of those were relaxed by a learned potential and then loosely by DFT, which in a few left the potential's cell as it was.", "In our tests the cohesive energies of 22 transition metals missed by 0.4 eV per atom on average, and a compound carries its elements' errors in proportion.", "The states at the Fermi level are averaged over about 0.1 eV.", "A label such as Y1 counts that element's sites, in the structure's order.", "The formation energy is relative to hcp Y (ferromagnetic in r²SCAN, unlike the real metal; the moments lower that metal by about 40 meV per Y atom) and hcp Mg.", "r²SCAN can give a metal moments that are too large, or that the real one lacks, and can choose the wrong order."], "caution": "Some of these results are doubtful; see the notes after them.", "values": {"formation_energy_eV_per_atom": -0.025, "energy_above_hull_meV_per_atom": 31, "cohesive_energy_eV_per_atom": 3.54, "band_gap_eV": 0.0, "states_at_fermi_level_per_eV_per_atom": 0.99, "unenhanced_sommerfeld_coefficient_mJ_per_K2_per_mol_of_atoms": 2.33, "density_g_per_cm3": 3.92, "volume_Å3_per_atom": 30.8, "magnetic_order": "ferromagnetic", "kind_of_order_is_decided_in_this_method": true, "net_moment_μB_per_formula_unit": 0.7, "dimensions_of_bonding": 3, "is_polar": false, "nearest_neighbours_Å": {"Y–Mg": 3.29, "Y–Y": 3.61}, "neighbours": {"Y1": "12 Y (8 at 3.61 and 4 at 3.73 Å) [cuboctahedron]", "Y2": "4 Mg at 3.29 Å and 8 Y (4 at 3.61 and 4 at 3.73 Å)", "Mg": "8 Y at 3.29 Å"}, "shortest_distances_of_other_pairs_Å": {"Mg–Mg": 3.73}, "lowest_mixture_of_other_formulas": [{"formula": "YMg", "space_group": "Pm-3m", "share_of_atoms": 0.5, "formation_energy_eV_per_atom": -0.112, "structure_is_from": "the Materials Project"}, {"formula": "Y", "share_of_atoms": 0.5}], "energy_above_that_mixture_meV_per_atom": 31}, "structure": {"cell": {"a": 3.735, "c": 8.833}, "sites": [["Y", "1a", 0, 0, 0], ["Y", "2h", 0.5, 0.5, 0.2783], ["Mg", "1b", 0, 0, 0.5]], "relaxed_in": "r²SCAN", "before_relaxation": {"source": "a calculated one from the Alexandria database", "space_group": "P4/mmm", "cell": {"a": 3.636, "c": 9.126}, "sites": [["Y", "1a", 0, 0, 0], ["Y", "2h", 0.5, 0.5, 0.2702], ["Mg", "1b", 0, 0, 0.5]]}}, "notes_on_the_results": {"notes": ["Another structure of this formula, one from the Materials Project in space group Immm, lies 3 meV per atom above the crystal, which counts as a tie, and has nearly the same volume.", "The relaxed crystal is itself among the listed phases, one built by analogy with a form of Tb₃Mg.", "In its magnetic order, a distortion shifts atoms by up to 0.03 Å, which is averaged out in the structure that is given."]}, "run_times": {"relaxation_and_ground_state": ["The learned potential PET-MAD, first guess at the structure, which DFT may not use (4 atoms): 10 s on 4 vCPUs (AMD EPYC).", "r²SCAN single point, 14 runs: from 5 s (4 atoms, 256 k-points, light settings) to 33 s (8 atoms, 128 k-points, spin-polarised, light settings) on 4 vCPUs (AMD EPYC), summing to 3.6 min.", "r²SCAN single point, 2 runs (spin-polarised): 16 s (16 atoms, 64 k-points, light settings) and 90 s (8 atoms, 980 k-points) on 16 vCPUs (AMD EPYC).", "r²SCAN relaxation (4 atoms, 294 k-points, spin-polarised, 5 steps): 21 s on 4 vCPUs (AMD EPYC).", "r²SCAN relaxation, 4 runs (spin-polarised): from 23 s (4 atoms, 1,620 k-points, 4 steps) to 63 s (8 atoms, 980 k-points, 5 steps) on 16 vCPUs (AMD EPYC), summing to 2.3 min.", "r²SCAN single point with band energies (8 atoms, 980 k-points, bands at 176 k-points, spin-polarised): 57 s on 16 vCPUs (AMD EPYC).", "Together these used 97 vCPU-minutes."]}}